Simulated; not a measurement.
{"formula": "Ba6Pt3Ag", "space_group": "P2_1/m", "property": "electric field gradients and quadrupole couplings", "method": {"name": "r²SCAN", "program": "dft", "known_error": "These runs use's own PAW data, which differ from the ground state's."}, "notes": ["The gradients are for atoms at rest. Vzz is the tensor's principal value of largest size. A coupling is the size of eQVzz/h, for the isotope's tabulated quadrupole moment Q (Stone, IAEA, INDC(NDS)-0833, 2021). A site's number counts its element's sites in the structure's order.", "Spin–orbit coupling is left out, which can move the gradients at and beside Pt. In our tests it moved some heavy elements' by next to nothing, and Bi's in Bi₂Se₃ by over half."], "values": {"sites": {"Ba1": {"Vzz_1e21_V_per_m2": -1.01, "asymmetry": 0.75, "isotope": "137Ba", "quadrupole_coupling_size_MHz": 5.79, "highest_NQR_line_MHz": 3.15}, "Ba2": {"Vzz_1e21_V_per_m2": 3.08, "asymmetry": 0.75, "isotope": "137Ba", "quadrupole_coupling_size_MHz": 17.6, "highest_NQR_line_MHz": 9.59}, "Ba3": {"Vzz_1e21_V_per_m2": 6.83, "asymmetry": 0.26, "isotope": "137Ba", "quadrupole_coupling_size_MHz": 39.0, "highest_NQR_line_MHz": 19.7}, "Ba4": {"Vzz_1e21_V_per_m2": 6.14, "asymmetry": 0.52, "isotope": "137Ba", "quadrupole_coupling_size_MHz": 35.0, "highest_NQR_line_MHz": 18.3}, "Ba5": {"Vzz_1e21_V_per_m2": 8.01, "asymmetry": 0.48, "isotope": "137Ba", "quadrupole_coupling_size_MHz": 45.7, "highest_NQR_line_MHz": 23.7}, "Ba6": {"Vzz_1e21_V_per_m2": 5.75, "asymmetry": 0.22, "isotope": "137Ba", "quadrupole_coupling_size_MHz": 32.8, "highest_NQR_line_MHz": 16.6}, "Pt1": {"Vzz_1e21_V_per_m2": -9.8, "asymmetry": 0.13, "Vzz_axis": "at 56° to its shortest bond (to Ba)"}, "Pt2": {"Vzz_1e21_V_per_m2": -5.93, "asymmetry": 0.76, "Vzz_axis": "at 56° to its shortest bond (to Ba)"}, "Pt3": {"Vzz_1e21_V_per_m2": -11.1, "asymmetry": 0.17, "Vzz_axis": "at 84° to its shortest bond (to Ba)"}, "Ag": {"Vzz_1e21_V_per_m2": -2.17, "asymmetry": 0.24}}}, "structure": {"cell": {"a": 13.106, "b": 4.647, "c": 13.308, "beta": 108.87}, "sites": [["Ba", "2e", 0.038, 0.25, 0.3961], ["Ba", "2e", 0.1062, 0.25, 0.9436], ["Ba", "2e", 0.3723, 0.25, 0.5391], ["Ba", "2e", 0.5744, 0.25, 0.9109], ["Ba", "2e", 0.7189, 0.25, 0.2409], ["Ba", "2e", 0.7834, 0.25, 0.7376], ["Pt", "2e", 0.0527, 0.25, 0.166], ["Pt", "2e", 0.342, 0.25, 0.9214], ["Pt", "2e", 0.805, 0.25, 0.5011], ["Ag", "2e", 0.445, 0.25, 0.3009]], "relaxed_in": "r²SCAN", "starting_structure": "a calculated one from the Alexandria database"}, "ground_state": {"method": "r²SCAN", "program": "dft", "energy_above_hull_meV_per_atom": 31, "magnetic_order": "none"}, "notes_on_the_results": {"notes": ["By Löwdin's projections in the DFT code, Pt1's d orbitals hold 9.22 electrons, and dxy + dx²−y² − (dxz + dyz)/2 − dz² is −0.02, with z along the axis of Vzz; Pt2's d orbitals hold 9.21 electrons, and dxy + dx²−y² − (dxz + dyz)/2 − dz² is −0.01, with z along the axis of Vzz; Pt3's d orbitals hold 9.21 electrons, and dxy + dx²−y² − (dxz + dyz)/2 − dz² is −0.01, with z along the axis of Vzz. These counts move charge from anions to cations, so they compare only between sites with like neighbours, and to about 0.03 electron. A positive imbalance makes Vzz more positive, but uneven p orbitals, which aren't counted, often outweigh it.", "The gradient at Pt1, Pt2 and Pt3 is what is left of large parts that cancel.", "At Ba1, Ba2, Ba3, Ba4, Ba5, Ba6 and Ag, a coarser mesh of k-points may change the gradient by up to a quarter, or by 0.04 × 10²¹ V/m² where it is small.", "We haven't compared a gradient at Pt1, Pt2 and Pt3 with measurement, so the known error doesn't cover it."]}, "run_times": {"this_property": ["r²SCAN single point with electric field gradients (20 atoms, 240 k-points): 52 s on 16 vCPUs (Intel Xeon).", "r²SCAN single point with electric field gradients on a coarser k-mesh as a check (20 atoms, 120 k-points): 84 s on 4 vCPUs (Intel Xeon).", "r²SCAN single point (20 atoms, 120 k-points): 66 s on 16 vCPUs (Intel Xeon).", "Together these used 37 vCPU-minutes."]}}